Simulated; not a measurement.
{"formula": "Pd2AgBi", "space_group": "Fm-3m", "property": "orbital make-up of the electronic states", "method": {"name": "r²SCAN, with Löwdin's projections of the states", "program": "our DFT code", "known_error": "In our tests on 61 crystals, our DFT code and VASP agreed within 0.05 eV on a centre and 1 point on a share nine times in ten, but another choice of orbitals often changes a share by 10 to 60% of itself, and typically moves a centre by 0.1 eV, or by 0.3 for an early metal's d and 0.7 for a metal's p."}, "notes": ["Our DFT code projects the states on free atoms' orbitals, made orthogonal by Löwdin's method, and our own script averages over energy, so counts and shares are approximate.", "A shell's centre is the mean energy of the middle 80% of its filled states, over all its element's atoms, and its marks are the means around their 10% and 90% points. Its count includes its share of the bonds, so a formally empty shell has one too.", "Energies are from the Fermi level, and states are counted down to −12 eV, or −17 for Bi 6s and Bi 6p. A shell may have gaps between its marks, so its centre is a mean and needn't be a level. Weight in a distant band can pull a mark far out, and the centre too.", "Densities of states are of both spins, and are converged to about 5%, except beside narrow peaks and in dips. Those at the Fermi level are averaged over about 0.1 eV, so beside a steep edge they take in its tail.", "The rest of the states lies in shells that aren't named, such as most elements' outer s, or in no orbital, as between the atoms. Most metals' empty p shells aren't projected on, so their neighbours' counts and shares take in part of that weight.", "These states are calculated without spin–orbit coupling, which would split Bi 6p."], "structure": {"cell": {"a": 6.626}, "sites": [["Pd", "8c", 0.25, 0.25, 0.25], ["Ag", "4a", 0, 0, 0], ["Bi", "4b", 0.5, 0.5, 0.5]], "relaxed_in": "r²SCAN", "starting_structure": "a calculated one from the Materials Project"}, "values": {"filled_shells": {"Pd 4d": {"electrons_per_atom": 9.5, "centre_eV": -2.71, "lower_mark_eV": -4.7, "upper_mark_eV": -1.4}, "Ag 4d": {"electrons_per_atom": 9.9, "centre_eV": -4.66, "lower_mark_eV": -5.5, "upper_mark_eV": -2.7}, "Bi 6s": {"electrons_per_atom": 1.8, "centre_eV": -11.18, "lower_mark_eV": -12.2, "upper_mark_eV": -2.9}, "Bi 6p": {"electrons_per_atom": 3.3, "centre_eV": -3.93, "lower_mark_eV": -6.0, "upper_mark_eV": -0.6}}, "states_at_the_fermi_level_per_eV_per_atom": 0.34, "mean_states_per_eV_per_atom_in_ranges_from_the_fermi_level": {"−1.5 to 0 eV": 0.52, "−0.3 to 0 eV": 0.36, "0 to 0.3 eV": 0.34, "0 to 1.5 eV": 0.26}, "shares_at_the_fermi_level_percent": {"Pd 4d": 38, "Bi 6p": 35, "Ag 4d": 4, "Bi 6s": 3, "the rest": 19}, "states_at_the_fermi_level_per_eV_per_atom_of_its_element": {"Pd 4d": 0.26, "Ag 4d": 0.051, "Bi 6s": 0.047, "Bi 6p": 0.48}}, "ground_state": {"method": "r²SCAN", "program": "our DFT code", "energy_above_hull_meV_per_atom": 17, "magnetic_order": "none"}, "notes_on_the_results": {"notes": ["Within 1.5 eV of the Fermi level the density of states, per eV and atom and averaged over about 0.1 eV, is highest (0.93) at −0.90 eV. It stays above half of that from −1.08 to −0.53 eV. Within 1.5 eV of the Fermi level it is lowest (0.17) at +1.35 eV."]}, "run_times": {"this_property": ["Our DFT code, r²SCAN single point with density of states (4 atoms, 9×9×9 k-mesh, 17×17×17 k-mesh for the density of states): 10 s on 4 vCPUs (AMD EPYC)."]}}